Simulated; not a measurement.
{"formula": "BaZn2(PO4)2", "space_group": "R-3", "property": "refractive index and optical absorption", "method": {"name": "r²SCAN by independent particles, moved to HSE06's gap, without excitons, local fields, phonons or spin–orbit coupling", "program": "dft", "known_error": "In our tests on 54 crystals with direct gaps over 1.2 eV, it missed the refractive index measured below the gap by 3% on average, while Abbe numbers were about a quarter too high, and absorption near the edge was often only half the measured."}, "notes": ["The onsets share the error of HSE06's gap. In our tests on 19 crystals other than halides to which it gave over 6 eV, HSE06 missed the measured gap, mostly an edge of absorption, by 0.65 eV on average, and was usually too narrow.", "The remaining notes are on the crystal's structure and ground state.", "The gap in r²SCAN is typically 20 to 30% too narrow, by our tests."], "structure": {"cell": {"a": 4.861, "c": 23.201}, "sites": [["Ba", "3a", 0, 0, 0], ["Zn", "6c", 0, 0, 0.172], ["P", "6c", 0, 0, 0.4255], ["O", "6c", 0, 0, 0.3603], ["O", "18f", 0.013, 0.3093, 0.5525]], "relaxed_in": "r²SCAN", "starting_structure": "a calculated one from the Open Quantum Materials Database"}, "values": {"refractive_index_at_long_wavelengths": 1.72, "electronic_permittivity": 2.95, "refractive_index_at_589_nm": 1.73, "birefringence_at_long_wavelengths": 0.001, "birefringence_at_589_nm": 0.002, "abbe_number": 71, "onset_of_direct_absorption_at_1_per_μm_eV": 7.22, "onset_above_band_gap_eV": 1.09, "onset_of_direct_absorption_at_10_per_μm_eV": 7.84, "direct_absorption_at_589_nm_per_μm": 0, "efficiency_of_an_ideal_solar_cell_0.5_μm_thick_by_direct_absorption_percent": 0.0}, "ground_state": {"method": "r²SCAN", "program": "dft", "energy_above_hull_meV_per_atom": 25, "magnetic_order": "none"}, "notes_on_the_results": {"notes": ["Every transition is moved up by 1.23 eV, which makes the least direct gap 6.13 eV, as in HSE06. That is also its band gap.", "The transition across r²SCAN's least direct gap, at Γ, is forbidden or nearly so: its Kane energy 2|p|²/m is under 0.01 eV. The first transition at that point whose mean Kane energy is 1 eV or more lies 1.42 eV higher.", "Direct absorption that is under 1 per μm, but can still matter in a thick piece, begins at the least direct gap of 6.13 eV.", "Some polarisation reaches 1 per μm at 7.08 eV, and at 7.28 eV all of them do, a spread of 0.20 eV. By axis, it is first reached at 7.08 eV across c and 7.28 eV along c. In between, the strongest absorption falls back to 1.1 per μm, at 7.21 eV.", "Up to 13 eV, the mean ε₂, smoothed by 0.1 eV, has peaks of 3.0 at 10.3 eV and 3.4 at 11.4 eV.", "The remaining notes are on the crystal's structure and ground state.", "The crystal lies 25 meV per atom above another structure of this formula, a measured one (COD 8104456) in space group P2_1/c."]}, "run_times": {"this_property": ["HSE06 single point with band energies (13 atoms, 32 k-points, bands at 1 k-point): 12 s on 16 vCPUs (AMD EPYC).", "r²SCAN single point with independent-particle optics (13 atoms, 108 k-points, 88 bands, k·p interpolation between the k-points): 29 s on 4 vCPUs (AMD EPYC).", "r²SCAN single point with independent-particle optics (13 atoms, 108 k-points, 1 k-point for the optics, 29 empty bands): 11 s on 4 vCPUs (AMD EPYC).", "Together these used 5.9 vCPU-minutes."]}}